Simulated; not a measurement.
{"formula": "La4AsP2Te", "space_group": "P2/m", "property": "relaxed structure and formation energy", "method": {"name": "r²SCAN+rVV10", "program": "dft"}, "notes": ["A learned potential took the relaxation's first steps, and DFT finished it. No distortion of lower symmetry was looked for, except any that an order of spins or orbitals brings, so the crystal may be unstable against one.", "The values with spin–orbit coupling rest on a further run, with no atom moved. All the others leave it out.", "The hull is built from a list of measured and predicted phases of these elements, in the same method. Most of those were relaxed by a learned potential and then loosely by DFT, which in a few left the potential's cell as it was.", "The states at the Fermi level are averaged over about 0.1 eV.", "A label such as La1 counts that element's sites, in the structure's order.", "The formation energy is relative to double hcp La, grey As, black P (measured enthalpies usually start from red P or else from white P, which lies higher) and trigonal Te.", "Our list of phases has no other structure of this formula, so none was compared."], "values": {"formation_energy_eV_per_atom": -1.869, "energy_above_hull_meV_per_atom": 15, "cohesive_energy_eV_per_atom": 5.57, "band_gap_eV": 0.0, "states_at_fermi_level_per_eV_per_atom": 0.27, "unenhanced_sommerfeld_coefficient_mJ_per_K2_per_mol_of_atoms": 0.64, "density_g_per_cm3": 5.77, "volume_Å3_per_atom": 29.48, "magnetic_order": "none", "formation_energy_with_spin_orbit_eV_per_atom": -1.869, "band_gap_with_spin_orbit_eV": 0.0, "states_at_fermi_level_with_spin_orbit_per_eV_per_atom": 0.27, "dimensions_of_bonding": 3, "is_polar": false, "nearest_neighbours_Å": {"La–P": 2.97, "La–As": 3.11, "La–Te": 3.2}, "neighbours": {"La1": "3 P (2 at 2.97 and 1 at 3.07 Å), 1 As at 3.12 Å and 2 Te at 3.21 Å [LaP₃AsTe₂ octahedron, angles 85 to 94°]", "La2": "3 P (1 at 2.98 and 2 at 3.07 Å), 2 As at 3.11 Å and 1 Te at 3.20 Å [LaP₃As₂Te octahedron]", "As": "6 La (4 at 3.11 and 2 at 3.12 Å)", "P1": "6 La (4 at 2.97 and 2 at 2.98 Å)", "P2": "6 La at 3.07 Å", "Te": "6 La (2 at 3.20 and 4 at 3.21 Å)"}, "lowest_mixture_of_other_formulas": [{"formula": "La3P2Te", "space_group": "P-3m1", "share_of_atoms": 0.75, "formation_energy_eV_per_atom": -1.9, "structure_is_from": "OQMD"}, {"formula": "LaAs", "space_group": "Fm-3m", "share_of_atoms": 0.25, "formation_energy_eV_per_atom": -1.834, "structure_is_from": "the Materials Project"}], "energy_above_that_mixture_meV_per_atom": 15}, "structure": {"cell": {"a": 7.561, "b": 4.348, "c": 7.599, "beta": 109.27}, "sites": [["La", "2m", 0.2334, 0, 0.7291], ["La", "2n", 0.245, 0.5, 0.2626], ["As", "1a", 0, 0, 0], ["P", "1f", 0, 0.5, 0.5], ["P", "1g", 0.5, 0, 0.5], ["Te", "1e", 0.5, 0.5, 0]], "relaxed_in": "r²SCAN+rVV10", "before_relaxation": {"source": "a calculated one from the Alexandria database", "space_group": "P2/m", "cell": {"a": 7.566, "b": 4.355, "c": 7.61, "beta": 109.18}, "sites": [["La", "2m", 0.2334, 0, 0.7285], ["La", "2n", 0.2456, 0.5, 0.2633], ["As", "1a", 0, 0, 0], ["P", "1f", 0, 0.5, 0.5], ["P", "1g", 0.5, 0, 0.5], ["Te", "1e", 0.5, 0.5, 0]]}}, "notes_on_the_results": {"notes": ["Through its 1 As, 3 P and 2 Te, La1 shares edges with 12 La, and corners with 6 La (La–P/As/Te–La 180°). Through its 2 As, 3 P and 1 Te, La2 shares edges with 12 La, and corners with 6 La (La–P/As/Te–La 180°).", "No lower state came from starting with parallel spins."], "on_the_method": {"known_error": "On compounds with a large volume per atom in our tests, it missed measured formation enthalpies by 0.06 eV per atom and volumes by 1.7% on average. Its competing phases and elements may have used any of our builds. Put on one zero, their energies agreed within 0.13 meV per atom in nine of ten, but about one magnetic run in fifty ended in another state."}}, "run_times": {"relaxation_and_ground_state": ["The learned potential PET-MAD, first guess at the structure, which DFT may not use (8 atoms): 12 s on 4 vCPUs (AMD EPYC).", "r²SCAN+rVV10 single point, 2 runs (8 atoms): 16 s (48 k-points, spin-polarised) and 18 s (128 k-points, light settings) on 4 vCPUs.", "r²SCAN+rVV10 single point, 3 runs (8 atoms): from 8 s to 8 s (both of those: 128 k-points, spin-polarised, light settings) on 16 vCPUs (AMD EPYC), summing to 24 s.", "r²SCAN+rVV10 relaxation (8 atoms, 150 k-points, 4 steps): 13 s on 16 vCPUs (AMD EPYC).", "r²SCAN+rVV10 single point with band energies (8 atoms, 210 k-points, bands at 269 k-points): 15 s on 16 vCPUs (AMD EPYC).", "r²SCAN+rVV10 single point with density of states (8 atoms, 80 k-points, 640-point k-mesh for the density of states): 10 s on 16 vCPUs (AMD EPYC).", "r²SCAN+rVV10+SOC single point with density of states (8 atoms, 80 k-points, 640-point k-mesh for the density of states): 39 s on 16 vCPUs (AMD EPYC).", "Together these used 30 vCPU-minutes."]}}